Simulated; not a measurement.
{"formula": "Bi2SnF8", "space_group": "C2/m", "property": "effective masses", "method": {"name": "r²SCAN without spin–orbit coupling or phonons, as the bare bands' conductivity masses, averaged over each edge's carriers at 300 K", "program": "The DFT code and BoltzTraP2 26.3.1", "known_error": "Without spin–orbit coupling, masses in compounds of Tl, Pb, Bi, Po or At can be far off, and in our tests on two lead chalcogenides were about four times the measured ones or more."}, "notes": ["A carrier's mass is the harmonic mean over directions.", "The distance to the next band is the least at one k-point, among the states within 0.1 eV of the edge.", "Spin–orbit coupling on its heavy atoms can change the masses markedly.", "Coordinates of k are in the reciprocal axes of the conventional cell.", "The remaining notes are on the crystal's structure and ground state.", "Without spin–orbit coupling, the gap in r²SCAN of a compound of Pb, Bi or Po can be far wider than the real one, as it is in PbTe and Bi₂Te₃.", "With spin–orbit coupling a gap in r²SCAN is usually too narrow, so it needn't be nearer the real one than the gap without."], "values": {"electron_mass_mₑ": 1.2, "electron_masses_by_direction_mₑ": {"at 14° from [10−1]": 0.63, "at 14° from [101]": 1.4, "along b": 13}, "electron_density_of_states_mass_mₑ": 3.0, "effective_density_of_conduction_states_at_300_K_per_cm3": 1.3e+20, "conduction_bottom_at": "near k = (0.51, 0, −0.45)", "distance_to_the_next_conduction_band_eV": 0.12, "hole_mass_mₑ": 2.8, "hole_masses_by_direction_mₑ": {"at 2° from the normal to the bc plane": 2.2, "along b": 2.4, "at 2° from c": 4.9}, "hole_density_of_states_mass_mₑ": 2.8, "effective_density_of_valence_states_at_300_K_per_cm3": 1.2e+20, "valence_top_at": "Γ", "distance_to_the_next_valence_band_eV": 0.43}, "structure": {"cell": {"a": 7.122, "b": 10.517, "c": 4.349, "beta": 103.3}, "sites": [["Bi", "4g", 0, 0.3192, 0], ["Sn", "2c", 0, 0, 0.5], ["F", "4h", 0, 0.2386, 0.5], ["F", "4i", 0.359, 0, 0.6867], ["F", "8j", 0.1873, 0.1364, 0.0811]], "relaxed_in": "r²SCAN", "starting_structure": "a calculated one from the Alexandria database"}, "ground_state": {"method": "r²SCAN", "program": "dft", "energy_above_hull_meV_per_atom": 73, "magnetic_order": "none"}, "run_times": {"this_property": ["r²SCAN single point with band energies, 2 runs (11 atoms, 72 k-points): 7 s (bands at 1 k-point) and 22 s (bands at 109 k-points) on 4 vCPUs (AMD EPYC).", "r²SCAN single point with band energies, 4 runs (11 atoms, 72 k-points): from 7 s (bands at 263 k-points) to 15 s (bands at 320 k-points) on 16 vCPUs (AMD EPYC), summing to 45 s.", "BoltzTraP2, band interpolation and Boltzmann transport (11 atoms, 4 bands, 621 irreducible k-points): 11 s on 4 vCPUs (AMD EPYC).", "Together these used 15 vCPU-minutes."]}}